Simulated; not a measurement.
{"formula": "Pt2AuZn6", "space_group": "Immm", "property": "Bader charges", "method": {"name": "r²SCAN, with Bader's analysis of the density", "program": "our DFT code", "known_error": "In our tests on over 100 crystals, our DFT code's and VASP's mean charges of an element differed by 0.01 e in the median, and by about 0.3 e at most, in perchlorates, where our DFT code's match a calculation with all the electrons."}, "notes": ["A Bader charge is not an oxidation state: in a salt it's usually smaller, and in an alloy it also counts how the atoms share the space.", "Our own script averages the atoms' charges, and gives any maximum of the density on a bond between two like atoms of a non-metal or metalloid to those atoms.", "Electrons between the atoms, as in an electride, count as an atom's unless the density has a maximum there.", "The values leave out spin–orbit coupling."], "values": {"mean_charges_e": {"Pt": -1.09, "Au": -0.85, "Zn": 0.5}, "mean_basin_volumes_Å3": {"Pt": 23.5, "Au": 24.2, "Zn": 13.9}}, "structure": {"cell": {"a": 4.309, "b": 6.402, "c": 11.232}, "sites": [["Pt", "4i", 0, 0, 0.3322], ["Au", "2a", 0, 0, 0], ["Zn", "4h", 0, 0.2663, 0.5], ["Zn", "8l", 0, 0.2841, 0.1721]], "relaxed_in": "r²SCAN", "starting_structure": "a calculated one from the Alexandria database"}, "ground_state": {"method": "r²SCAN", "program": "our DFT code", "energy_above_hull_meV_per_atom": 90, "magnetic_order": "none"}, "run_times": {"this_property": ["Our DFT code, r²SCAN single point with Bader charges (9 atoms, 540 k-points): 57 s on 4 vCPUs (Intel Xeon)."]}}